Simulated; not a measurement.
{"series": "Displacing an atom X, bonded to 4 A, in crystals AX of the wurtzite structure, with the kick's direction fixed (random direction 1, along [0.11 0.08 −0.19 −1], 10° from pointing at a bonded neighbour)", "what_changes": "the crystal", "about": "These values are gathered from the members' own records, and the series may have further members that aren't given here. A pair of members is compared in the methods that have both. The methods disagree on it if two put it in opposite orders, each by more than any stated margin, and it's otherwise too close to tell if one is within that margin. Signs are counted likewise. A percentage is null where the mean size is within the margin. Agreement between methods doesn't show that they're right.", "quantities": [{"quantity": "the threshold displacement energy for any lasting damage, in eV", "methods_and_checks": ["Molecular dynamics in r²SCAN, in VASP, from rest, in cells of about 140 to 200 atoms. The damage may be among any of the crystal's elements, and not only the struck one. In tetrahedral semiconductors this method passed its check against measurements. It sets r²SCAN's least threshold for a vacancy and an interstitial, over 10 to 16 directions, against one study's least threshold for each atom, as measured by irradiation with electrons: Si in Si, 10.4 against 12.9 eV (−19%, Loferski and Rappaport, Phys. Rev. 111, 432 (1958)); Ge in Ge, 9.52 against 14.5 eV (−34%, Loferski and Rappaport, Phys. Rev. 111, 432 (1958)); C in diamond, 31.1 against 35 eV (−11%, Phys. Rev. B 14, 3690 (1976)); C in SiC (3C), 18 against 21 eV (−14%, Limoge, C. R. Physique 9, 370 (2008)); As in GaAs, 10.4 against 10 eV (+4%, Barry et al., IEEE Trans. Nucl. Sci. 37, 1726 (1990)); P in InP, 10.4 against 8 eV (+30%, Massarani and Bourgoin, Phys. Rev. B 34, 2470 (1986)); Ga in GaN, 23.7 against 19 eV (+25%, IEEE Trans. Nucl. Sci. (2002)). The median error is 19%, against a pass mark of 25%. Of the 13 pairs whose measured values differ by a factor of 1.5 or more, 11 are in the right order, against a mark of 80%, and the error in their log ratios is 32% of those ratios' size, against a mark of 50%. Our rule for an empty site was changed after InP's first results had been seen. That is 7 of the 14 atoms that were planned, and the rest were left out for their cost and their little use in chips. Indium in InP wasn't among them, as its two measurements disagree (3 to 4 eV, and 6.7), but our 10.4 eV is at least 55% over both, and with 6.7 the pairs' order would just miss its mark. Our damage may be among any element and has to last only a picosecond or less, whereas a measurement is put down to one element, and sees only defects that last far longer."], "members": [{"member": "N in AlN", "r²SCAN": 49.1}, {"member": "N in GaN", "r²SCAN": 31.1}]}, {"quantity": "the threshold displacement energy for a vacancy and an interstitial, in eV", "methods_and_checks": ["Molecular dynamics in r²SCAN, in VASP, from rest, in cells of about 140 to 200 atoms. The damage may be among any of the crystal's elements, and not only the struck one. In tetrahedral semiconductors this method passed its check against measurements. It sets r²SCAN's least threshold for a vacancy and an interstitial, over 10 to 16 directions, against one study's least threshold for each atom, as measured by irradiation with electrons: Si in Si, 10.4 against 12.9 eV (−19%, Loferski and Rappaport, Phys. Rev. 111, 432 (1958)); Ge in Ge, 9.52 against 14.5 eV (−34%, Loferski and Rappaport, Phys. Rev. 111, 432 (1958)); C in diamond, 31.1 against 35 eV (−11%, Phys. Rev. B 14, 3690 (1976)); C in SiC (3C), 18 against 21 eV (−14%, Limoge, C. R. Physique 9, 370 (2008)); As in GaAs, 10.4 against 10 eV (+4%, Barry et al., IEEE Trans. Nucl. Sci. 37, 1726 (1990)); P in InP, 10.4 against 8 eV (+30%, Massarani and Bourgoin, Phys. Rev. B 34, 2470 (1986)); Ga in GaN, 23.7 against 19 eV (+25%, IEEE Trans. Nucl. Sci. (2002)). The median error is 19%, against a pass mark of 25%. Of the 13 pairs whose measured values differ by a factor of 1.5 or more, 11 are in the right order, against a mark of 80%, and the error in their log ratios is 32% of those ratios' size, against a mark of 50%. Our rule for an empty site was changed after InP's first results had been seen. That is 7 of the 14 atoms that were planned, and the rest were left out for their cost and their little use in chips. Indium in InP wasn't among them, as its two measurements disagree (3 to 4 eV, and 6.7), but our 10.4 eV is at least 55% over both, and with 6.7 the pairs' order would just miss its mark. Our damage may be among any element and has to last only a picosecond or less, whereas a measurement is put down to one element, and sees only defects that last far longer."], "members": [{"member": "N in AlN", "r²SCAN": 49.1}, {"member": "N in GaN", "r²SCAN": 31.1}]}, {"quantity": "the energy stored in the relaxed damage that the weakest damaging kick leaves, in eV", "methods_and_checks": ["Single points in VASP, without spin, on the damage that r²SCAN's molecular dynamics left, relaxed in r²SCAN. The members' damage may be of different kinds. These energies haven't been checked against measurements."], "members": [{"member": "N in AlN", "r²SCAN": 9.56, "PBEsol": 8.78, "RPBE": 9.12, "HSE06": 9.31}, {"member": "N in GaN", "r²SCAN": 8.18, "PBEsol": 7.4, "RPBE": 7.73, "HSE06": 8.04}], "agreement": {"margin": 0.2, "all methods": {"on_each_member's_sign": {"agree": 2, "disagree": 0}, "on_each_pair's_order": {"agree": 1, "disagree": 0}}, "PBEsol against r²SCAN": {"on_each_member's_sign": {"agree": 2, "disagree": 0}, "on_each_pair's_order": {"agree": 1, "disagree": 0}, "mean_difference": -0.78, "mean_absolute_difference_as_percent_of_the_mean_size": 8.8, "mean_absolute_difference_in_changes_between_members_as_percent_of_their_mean_size": 0.0}, "RPBE against r²SCAN": {"on_each_member's_sign": {"agree": 2, "disagree": 0}, "on_each_pair's_order": {"agree": 1, "disagree": 0}, "mean_difference": -0.445, "mean_absolute_difference_as_percent_of_the_mean_size": 5.0, "mean_absolute_difference_in_changes_between_members_as_percent_of_their_mean_size": 0.7}, "HSE06 against r²SCAN": {"on_each_member's_sign": {"agree": 2, "disagree": 0}, "on_each_pair's_order": {"agree": 1, "disagree": 0}, "mean_difference": -0.195, "mean_absolute_difference_as_percent_of_the_mean_size": 2.2, "mean_absolute_difference_in_changes_between_members_as_percent_of_their_mean_size": 8.0}}}]}